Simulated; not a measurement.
{"formula": "NiRhTe6", "space_group": "R-3", "property": "relaxed structure and formation energy", "method": {"name": "r²SCAN", "program": "dft", "known_error": "On compounds other than oxides and halides in our tests, it missed measured formation enthalpies by 0.06 eV per atom and volumes by 1.6% on average. Its competing phases and elements may have used any of our builds. Put on one zero, their energies agreed within 0.13 meV per atom in nine of ten, but about one magnetic run in fifty ended in another state."}, "notes": ["A learned potential took the relaxation's first steps, and DFT finished it. No distortion of lower symmetry was looked for, except any that an order of spins or orbitals brings, so the crystal may be unstable against one.", "The values with spin–orbit coupling rest on a further run, with no atom moved. All the others leave it out.", "The hull is built from a list of measured and predicted phases of these elements, in the same method. Most of those were relaxed by a learned potential and then loosely by DFT, which in a few left the potential's cell as it was.", "In our tests the cohesive energies of 22 transition metals missed by 0.4 eV per atom on average, and a compound carries its elements' errors in proportion.", "The states at the Fermi level are averaged over about 0.1 eV.", "The formation energy is relative to ferromagnetic fcc Ni, fcc Rh and trigonal Te.", "Our list of phases has no other structure of this formula, so none was compared."], "values": {"formation_energy_eV_per_atom": -0.158, "energy_above_hull_meV_per_atom": 107, "cohesive_energy_eV_per_atom": 3.12, "band_gap_eV": 0.0, "states_at_fermi_level_per_eV_per_atom": 0.57, "unenhanced_sommerfeld_coefficient_mJ_per_K2_per_mol_of_atoms": 1.35, "density_g_per_cm3": 7.84, "volume_Å3_per_atom": 24.56, "magnetic_order": "none", "formation_energy_with_spin_orbit_eV_per_atom": -0.159, "band_gap_with_spin_orbit_eV": 0.0, "states_at_fermi_level_with_spin_orbit_per_eV_per_atom": 0.59, "dimensions_of_bonding": 3, "is_polar": false, "nearest_neighbours_Å": {"Ni–Te": 2.6, "Rh–Te": 2.65}, "neighbours": {"Ni": "6 Te at 2.60 Å [NiTe₆ octahedron, angles 83 to 97°]", "Rh": "6 Te at 2.65 Å [RhTe₆ octahedron, angles 83 to 97°]", "Te": "1 Ni at 2.60 Å and 1 Rh at 2.65 Å (Ni–Te–Rh 123°)"}, "lowest_mixture_of_other_formulas": [{"formula": "Rh3Te8", "space_group": "R-3", "share_of_atoms": 0.458, "formation_energy_eV_per_atom": -0.394, "structure_is_from": "the Materials Project"}, {"formula": "NiTe2", "space_group": "P-3m1", "share_of_atoms": 0.375, "formation_energy_eV_per_atom": -0.225, "structure_is_from": "the Materials Project"}, {"formula": "Te", "share_of_atoms": 0.167}], "energy_above_that_mixture_meV_per_atom": 107}, "structure": {"cell": {"a": 6.546, "c": 15.885}, "sites": [["Ni", "3a", 0, 0, 0], ["Rh", "3b", 0, 0, 0.5], ["Te", "18f", 0.0055, 0.3118, 0.7493]], "relaxed_in": "r²SCAN", "before_relaxation": {"source": "a calculated one from the Alexandria database", "space_group": "R-3", "cell": {"a": 6.56, "c": 15.955}, "sites": [["Ni", "3a", 0, 0, 0], ["Rh", "3b", 0, 0, 0.5], ["Te", "18f", 0.0046, 0.3092, 0.7488]]}}, "notes_on_the_results": {"notes": ["Through its 6 Te, Ni shares corners with 6 Rh. Through its 6 Te, Rh shares corners with 6 Ni.", "No lower state came from starting with parallel or opposed spins. The first, coarse run had moments, which died in the relaxation."]}, "run_times": {"relaxation_and_ground_state": ["The learned potential PET-OMat, first guess at the structure, which DFT may not use (8 atoms): 15 s on 4 vCPUs (AMD EPYC).", "r²SCAN single point, 7 runs (8 atoms): from 8 s (6×6×6 k-mesh, light settings) to 19 s (8×8×8 k-mesh) on 4 vCPUs (AMD EPYC), summing to 85 s.", "r²SCAN single point, 3 runs (16 atoms, spin-polarised, light settings): from 7 s (81 k-points) to 43 s (108 k-points) on 16 vCPUs, summing to 79 s.", "r²SCAN relaxation, 2 runs (8 atoms, 6×6×6 k-mesh, spin-polarised, 6 steps): 15 s each on 16 vCPUs (AMD EPYC).", "r²SCAN single point with band energies (8 atoms, 6×6×6 k-mesh, bands at 172 k-points): 11 s on 16 vCPUs (AMD EPYC).", "r²SCAN single point with density of states (8 atoms, 98 k-points, 784-point k-mesh for the density of states): 9 s on 16 vCPUs (AMD EPYC).", "r²SCAN+SOC single point with density of states (8 atoms, 98 k-points, 784-point k-mesh for the density of states): 20 s on 16 vCPUs (AMD EPYC).", "Together these used 46 vCPU-minutes."]}}